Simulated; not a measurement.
{"formula": "Rb2KIrH6", "space_group": "Fm-3m", "property": "Bader charges", "method": {"name": "r²SCAN, with Bader's analysis of the density", "program": "our DFT code", "known_error": "In our tests on over 100 crystals, our DFT code's and VASP's mean charges of an element differed by 0.01 e in the median, and by about 0.3 e at most, in perchlorates, where our DFT code's match a calculation with all the electrons."}, "notes": ["A Bader charge is not an oxidation state: in a salt it's usually smaller, and in an alloy it also counts how the atoms share the space.", "Our own script averages the atoms' charges, and gives any maximum of the density on a bond between two like atoms of a non-metal or metalloid to those atoms.", "The values leave out spin–orbit coupling.", "The remaining notes are on the crystal's structure and ground state.", "The gap in r²SCAN is typically 20 to 30% too narrow, by our tests.", "With spin–orbit coupling a gap in r²SCAN is usually too narrow, so it needn't be nearer the real one than the gap without."], "values": {"mean_charges_e": {"Rb": 0.79, "K": 0.81, "Ir": 0.15, "H": -0.42}, "mean_basin_volumes_Å3": {"Rb": 27.1, "K": 21.1, "Ir": 21.2, "H": 9.9}}, "structure": {"cell": {"a": 8.547}, "sites": [["Rb", "8c", 0.25, 0.25, 0.25], ["K", "4a", 0, 0, 0], ["Ir", "4b", 0.5, 0.5, 0.5], ["H", "24e", 0.3036, 0, 0]], "relaxed_in": "r²SCAN", "starting_structure": "a calculated one from the Alexandria database"}, "ground_state": {"method": "r²SCAN", "program": "our DFT code", "energy_above_hull_meV_per_atom": 0, "magnetic_order": "none"}, "run_times": {"this_property": ["Our DFT code, r²SCAN single point with Bader charges (10 atoms, 6×6×6 k-mesh): 7 s on 4 vCPUs (Intel Xeon)."]}}